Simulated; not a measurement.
{"formula": "Sr3Ag7Ge4", "space_group": "C2/m", "property": "orbital make-up of the electronic states", "method": {"name": "r²SCAN, with Löwdin's projections of the states", "program": "our DFT code", "known_error": "In our tests on 61 crystals, our DFT code and VASP agreed within 0.05 eV on a centre and 1 point on a share nine times in ten, but another choice of orbitals often changes a share by 10 to 60% of itself, and typically moves a centre by 0.1 eV, or by 0.3 for an early metal's d and 0.7 for a metal's p."}, "notes": ["Our DFT code projects the states on free atoms' orbitals, made orthogonal by Löwdin's method, and our own script averages over energy, so counts and shares are approximate.", "A shell's centre is the mean energy of the middle 80% of its filled states, over all its element's atoms, and its marks are the means around their 10% and 90% points. Its count includes its share of the bonds, so a formally empty shell has one too.", "Energies are from the Fermi level, and states are counted down to −12 eV, or −17 for Ge 4s and Ge 4p. A shell may have gaps between its marks, so its centre is a mean and needn't be a level. Weight in a distant band can pull a mark far out, and the centre too.", "Densities of states are of both spins, and are converged to about 5%, except beside narrow peaks and in dips. Those at the Fermi level are averaged over about 0.1 eV, so beside a steep edge they take in its tail.", "The rest of the states lies in shells that aren't named, such as most elements' outer s, or in no orbital, as between the atoms. Most metals' empty p shells aren't projected on, so their neighbours' counts and shares take in part of that weight.", "The empty d shell of Sr is projected on for the shares, and not for the counts.", "The d shell of Sr is wide enough to take in part of the neighbours' states, so its weight at the Fermi level can be too high."], "structure": {"cell": {"a": 16.825, "b": 4.533, "c": 9.866, "beta": 126.01}, "sites": [["Sr", "2a", 0, 0, 0], ["Sr", "4i", 0.3087, 0, 0.3088], ["Ag", "2c", 0, 0, 0.5], ["Ag", "4i", 0.1444, 0, 0.4056], ["Ag", "4i", 0.3196, 0, 0.9724], ["Ag", "4i", 0.4948, 0, 0.719], ["Ge", "4i", 0.1174, 0, 0.8325], ["Ge", "4i", 0.3306, 0, 0.7029]], "relaxed_in": "r²SCAN", "starting_structure": "a calculated one from the Alexandria database"}, "values": {"filled_shells": {"Ag 4d": {"electrons_per_atom": 9.8, "centre_eV": -4.9, "lower_mark_eV": -5.7, "upper_mark_eV": -3.9}, "Ge 4s": {"electrons_per_atom": 1.7, "centre_eV": -8.3, "lower_mark_eV": -9.4, "upper_mark_eV": -2.8}, "Ge 4p": {"electrons_per_atom": 3.6, "centre_eV": -2.21, "lower_mark_eV": -5.5, "upper_mark_eV": -0.3}}, "states_at_the_fermi_level_per_eV_per_atom": 0.35, "mean_states_per_eV_per_atom_in_ranges_from_the_fermi_level": {"−1.5 to 0 eV": 0.47, "−0.3 to 0 eV": 0.45, "0 to 0.3 eV": 0.34, "0 to 1.5 eV": 0.29}, "shares_at_the_fermi_level_percent": {"Ge 4p": 54, "Sr 4d": 22, "Ag 4d": 10, "Ge 4s": 2, "the rest": 12}, "states_at_the_fermi_level_per_eV_per_atom_of_its_element": {"Sr 4d": 0.36, "Ag 4d": 0.068, "Ge 4s": 0.028, "Ge 4p": 0.66}}, "ground_state": {"method": "r²SCAN", "program": "our DFT code", "energy_above_hull_meV_per_atom": 88, "magnetic_order": "none"}, "notes_on_the_results": {"notes": ["Within 1.5 eV of the Fermi level the density of states, per eV and atom and averaged over about 0.1 eV, is highest (0.56) at −0.30 eV. Within 1.5 eV of the Fermi level it is lowest (0.20) at the upper end of that range."]}, "run_times": {"this_property": ["Our DFT code, r²SCAN single point with density of states, 2 runs (14 atoms, 9×9×9 k-mesh, 16×16×16 k-mesh for the density of states): 4.2 to 5.8 min each on 16 vCPUs.", "Of these, the runs added for the analysis of the shells (methods run: r²SCAN) used 93 vCPU-minutes.", "Of these, the runs added for the analysis of the Fermi level (methods run: r²SCAN) used 66 vCPU-minutes.", "A calculation may also rest on runs that weren't added for it."]}}